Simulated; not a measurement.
{"formula": "LiInUBr6", "space_group": "P-31c", "property": "effective masses", "method": {"name": "r²SCAN+U without spin–orbit coupling or phonons, as the bare bands' conductivity masses, averaged over each edge's carriers at 300 K", "program": "The DFT code and BoltzTraP2 26.3.1", "known_error": "We have no test on magnets or on bands as narrow as its electrons', whose masses depend strongly on the functional and the U, and whose real carriers often hop as small polarons."}, "notes": ["A carrier's mass is the harmonic mean over directions.", "The distance to the next band is the least at one k-point, among the states within 0.1 eV of the edge.", "A density-of-states mass is that of one band with both spins which would hold as many carriers.", "The moments are held in their order, which a real crystal may have lost at 300 K. Another order, even of nearly the same energy, can halve or double a heavy mass.", "These masses can depend strongly on the U, and with the same U two codes differed by a quarter in one of our tests. Real carriers in such a crystal may hop as small polarons, which are left out.", "In reality an actinide's 5f bands are much changed by spin–orbit coupling and by correlation, which are left out, so the figures for any edge that is made of them are only a rough guide.", "The remaining notes are on the crystal's structure and ground state.", "The ground state's moments on uranium are the spins alone, without the orbital moments that spin–orbit coupling brings. The real moments on uranium, and their order, may be quite different, or they may vanish.", "In our tests on UO₂, CeO₂ and CeF₃, the gap in r²SCAN+U was about 1 to 3 eV too narrow (against the measured gaps in Chen and Kaltsoyannis, J. Phys. Chem. C 126, 11426, 2022; Lukens et al., Chemical Science, 2023; and Itoh et al., Journal of Luminescence, 2009).", "With spin–orbit coupling a gap in r²SCAN+U is usually too narrow, so it needn't be nearer the real one than the gap without.", "r²SCAN+U can choose the wrong magnetic order, or give one to a crystal that really has none."], "caution": "Some of these results are doubtful; see the notes after them.", "structure": {"cell": {"a": 7.138, "c": 14.346}, "sites": [["Li", "2c", "1/3", "2/3", 0.25], ["In", "2b", 0, 0, 0], ["U", "2d", "2/3", "1/3", 0.25], ["Br", "12i", -0.0021, 0.3651, 0.6374]], "relaxed_in": "r²SCAN+U (U = 1 eV on uranium)", "starting_structure": "a calculated one from the Alexandria database"}, "values": {"electron_mass_mₑ": 16, "electron_masses_by_direction_mₑ": {"in the ab plane": 14, "along c": 22}, "electron_density_of_states_mass_mₑ": 12, "effective_density_of_conduction_states_at_300_K_per_cm3": 1.1e+21, "conduction_bottom_at": "M", "distance_to_the_next_conduction_band_of_its_spin_eV": 0.0, "distance_to_the_conduction_bottom_of_the_other_spin_eV": 1.04, "hole_mass_mₑ": 0.82, "hole_density_of_states_mass_mₑ": 0.49, "effective_density_of_valence_states_at_300_K_per_cm3": 8.6e+18, "valence_top_at": "Γ", "distance_to_the_next_valence_band_of_its_spin_eV": 0.23, "distance_to_the_valence_top_of_the_other_spin_eV": 0.21}, "ground_state": {"method": "r²SCAN+U", "program": "dft", "energy_above_hull_meV_per_atom": 56, "magnetic_order": "ferromagnetic", "kind_of_order_is_decided_in_this_method": false}, "notes_on_the_results": {"notes": ["The gap of these bands, 1.04 eV, is well under HSE06's, 2.15, so their edges may be other states than the real ones, or have other shapes.", "A check of the slopes at some points suggests that the interpolation makes the electrons about 11% too heavy.", "The remaining notes are on the crystal's structure and ground state.", "The magnetic order is undecided, since the lowest states are too close to rank with confidence. The spins lie 7.1 Å or more apart and hardly couple, so they would be paramagnetic at all but the lowest temperatures.", "The gap depends on the order: in r²SCAN+U and on the same k-points, another state, with opposed spins and no net moment, has a gap that is 0.09 eV wider."]}, "run_times": {"this_property": ["r²SCAN+U single point with band energies, 6 runs (18 atoms, 75 k-points, spin-polarised): from 42 s (bands at 17 k-points) to 3.4 min (bands at 320 k-points) on 16 vCPUs, summing to 9.4 min.", "BoltzTraP2, band interpolation and Boltzmann transport (18 atoms, 7 bands, 160 irreducible k-points): 9 s on 4 vCPUs (AMD EPYC).", "Together these used 2.5 vCPU-hours."]}}